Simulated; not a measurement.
{"formula": "Ag2Co3F8", "space_group": "C2/m", "property": "a calculation that gave no result", "of": {"calculation": "magnetocrystalline anisotropy", "settings": {"functional": "r2SCAN", "self-consistent": false}}, "method": {"name": "magnetocrystalline anisotropy, for the crystal as relaxed in r²SCAN+U (U = 2.3 eV on Co)", "program": "dft"}, "notes": ["The remaining notes are on the crystal's structure and ground state.", "In our tests on five chlorides and bromides, the gap in r²SCAN with a U was up to 1.5 eV too narrow. We have tested no fluoride, whose gap may be several eV too narrow.", "r²SCAN+U can choose the wrong magnetic order, or give one to a crystal that really has none."], "caution": "The crystal's structure or ground state is in some doubt; see the notes after the results.", "structure": {"cell": {"a": 10.75, "b": 6.272, "c": 5.4, "beta": 93.64}, "sites": [["Ag", "4i", 0.2811, 0, 0.9797], ["Co", "2a", 0, 0, 0], ["Co", "4h", 0, 0.2548, 0.5], ["F", "4i", 0.0975, 0, 0.6758], ["F", "4i", 0.3969, 0, 0.3561], ["F", "8j", 0.0978, 0.226, 0.1914]], "relaxed_in": "r²SCAN+U (U = 2.3 eV on Co)", "starting_structure": "a calculated one from the Alexandria database"}, "ground_state": {"method": "r²SCAN+U", "program": "dft", "energy_above_hull_meV_per_atom": 62, "magnetic_order": "ferromagnetic", "kind_of_order_is_decided_in_this_method": false}, "notes_on_the_results": {"notes": ["The anisotropy is not settled, since the spins' response to spin–orbit coupling comes out unstable. An unstable response may be the method's fault, or the calculated collinear order may be no minimum.", "The remaining notes are on the crystal's structure and ground state.", "The magnetic order is undecided, since the lowest states are too close to rank with confidence.", "The gap depends on the order: in r²SCAN+U and on the same k-points, another state, with opposed spins and no net moment, has a gap that is 0.08 eV wider."]}, "run_times": {"this_calculation": ["r²SCAN single point with force-theorem magnetic anisotropy, stopped by an error, 3 runs (13 atoms, 50 k-points, spin-polarised): 23 to 50 s each on 16 vCPUs (AMD EPYC), summing to 1.7 min."]}}